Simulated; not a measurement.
{"material": "Y3Pt2Ga9", "space_group": "Immm (71)", "method": "Plane-wave PAW DFT in our DFT code, on a perfect, fully ordered crystal, which may really be disordered, or stable only at another pressure or temperature. The main method, r²SCAN, relaxed it at 0 K within its space group, and searched its primitive cell for a lower electronic or magnetic state. Its Fermi surface is in r²SCAN, PBEsol, LAK (the meta-GGA of Lebeda, Aschebrock and Kümmel), HSE06 and r²SCAN with spin–orbit coupling, all from that structure and any moments, with no further search. Spin–orbit coupling is left out unless it's named. The interpolated bands were cut into sheets at a row of energies, for a thermal mean at 295 K, and Chambers's formula was summed over the electrons' semiclassical orbits on them, without magnetic breakdown. Except in any section on phonons, the scattering isn't calculated. Every state is assumed to have either the same mean free path λ or the same relaxation time, whose size then cancels from the weak-field Hall coefficient. In r²SCAN with spin–orbit coupling the sheets are the program's coarser ones, since the run with the usual ones failed. The Hall tensors for assumed scattering in r²SCAN with spin–orbit coupling, at 295 K, and any bands' parts of them, come instead from further runs, in which our own code summed the weak-field limit of Chambers's formula over the sheets' triangles, with no orbits. Those sheets were cut at the usual accuracy.", "definitions": "The Hall tensor R is that of E = (R B) × J, and is negative for electrons. Its mean is a third of its trace. The Hall density is 1/|eR|, from that mean, and counts the carriers only for a single round pocket. ρλ is the resistivity times an equal path, and its mean is that of the mean conductivity. The Hall mobility is the size of the mean R over the mean resistivity, so in an anisotropic metal it mixes directions. It's left out where the anisotropy is extreme, or puts it above the mobility for every choice of axes. The ballistic conductance is per area of the named plane. x lies along a, y in the plane of a and b, and z at right angles to both.", "tests": "Our tests, as shares of a Hall tensor's largest component (or of 0.5e-10 m³/C, if that is more), for assumed scattering: in the main method, finer meshes and sheets moved about 4,000 metals' tensors at 0 K by a median 0.3%, about one in 100 by over 10%, and the worst by 56%. Our own sum over the triangles stands in for the orbits where the usual sheets failed, where ρλ differs over tenfold between directions, or where the tensors at 0 and 295 K lie very far apart. In PBEsol, VASP with BoltzTraP2 repeated 131 cells of up to 8 atoms within a median 2.5% for equal paths and 5% for equal times, though a tenth were over about 20% off, and the worst 73%. The finer settings moved the mean transverse magnetoresistance at 100 T nm by a median 0.3% of itself and up to 20%, where it's over 0.001%. HSE06's k-mesh is twice as coarse as the others', and neither it nor the phonons' meshes were tested.", "lab_check": "Our Hall coefficients missed their lab check, which was fixed beforehand for equal paths. In 15 nonmagnetic compounds at room temperature, two of them silicides and none an aluminide, the main method's differed from the measured ones by a median 59%, with one sign wrong, and 5 of 14 elements' signs were wrong too. For equal times the compounds' differed by 57%, with no sign wrong. With the phonons' own scattering they differed by 39%, with no sign wrong, in the 14 that gave a value. Most of the measurements are of films or were read off figures, and three doubtful ones were left out. Other studies of three of our worst misses, which we looked for only afterwards, differ from those used by up to tenfold and lie nearer to ours, so these figures may overstate our errors up to twofold.", "doubts": ["Some of these results are doubtful; see the notes after them."], "with_the_phonons'_scattering": "Its phonons weren't calculated, so its stability is unchecked too.", "Hall_coefficient_at_295_K_for_assumed_scattering_1e-10_m3_C": {"r²SCAN": {"equal_mean_free_paths": {"field along a": 3.9, "field along b": 1.56, "field along c": -0.896, "mean": 1.52}, "equal_relaxation_times": {"field along a": 1.01, "field along b": 1.8, "field along c": 0.481, "mean": 1.1}}, "PBEsol": {"equal_mean_free_paths": {"field along a": 4.72, "field along b": 1.14, "field along c": -0.597, "mean": 1.75}, "equal_relaxation_times": {"field along a": 1.23, "field along b": 1.67, "field along c": 1.13, "mean": 1.34}}, "LAK": {"equal_mean_free_paths": {"field along a": 5.07, "field along b": 1.5, "field along c": -0.677, "mean": 1.97}, "equal_relaxation_times": {"field along a": 1.61, "field along b": 2.0, "field along c": 0.764, "mean": 1.46}}, "HSE06": {"equal_mean_free_paths": {"field along a": 5.24, "field along b": 1.45, "field along c": -0.849, "mean": 1.95}, "equal_relaxation_times": {"field along a": 2.16, "field along b": 1.64, "field along c": 0.249, "mean": 1.35}}, "r²SCAN with spin–orbit coupling": {"equal_mean_free_paths": {"field along a": 4.49, "field along b": 1.71, "field along c": -0.83, "mean": 1.79}, "equal_relaxation_times": {"field along a": 1.41, "field along b": 2.12, "field along c": 1.3, "mean": 1.61}}}, "its_mean_for_equal_paths": {"sign": "All 5 methods with a value have it positive, though they share that assumption.", "range_across_methods_1e-10_m3_C": 0.45, "as_percent_of_their_mean_size": 25.0}, "from_that_mean": {"r²SCAN": {"sign": "as of holes", "Hall_density_1e22_per_cm3": 4.1, "Hall_density_per_atom": 0.749, "Hall_mobility_for_each_nm_of_path_cm2_V_s": 0.745}, "PBEsol": {"sign": "as of holes", "Hall_density_1e22_per_cm3": 3.56, "Hall_density_per_atom": 0.65, "Hall_mobility_for_each_nm_of_path_cm2_V_s": 0.862}, "LAK": {"sign": "as of holes", "Hall_density_1e22_per_cm3": 3.17, "Hall_density_per_atom": 0.58, "Hall_mobility_for_each_nm_of_path_cm2_V_s": 0.958}, "HSE06": {"sign": "as of holes", "Hall_density_1e22_per_cm3": 3.21, "Hall_density_per_atom": 0.586, "Hall_mobility_for_each_nm_of_path_cm2_V_s": 0.951}, "r²SCAN with spin–orbit coupling": {"sign": "as of holes", "Hall_density_1e22_per_cm3": 3.49, "Hall_density_per_atom": 0.638, "Hall_mobility_for_each_nm_of_path_cm2_V_s": 0.854}}, "by_band_in_r²SCAN_for_equal_paths": {"about": "The bands near the Fermi level, upwards in energy, but for those with next to no part. Two that a screw axis sticks together on a face of the zone count as one.", "bands": [{"percent_of_the_conductivity": 23.8, "part_of_the_mean_Hall_coefficient_1e-10_m3_C": 1.26}, {"percent_of_the_conductivity": 22.1, "part_of_the_mean_Hall_coefficient_1e-10_m3_C": 0.28}, {"percent_of_the_conductivity": 38.9, "part_of_the_mean_Hall_coefficient_1e-10_m3_C": 1.53}, {"percent_of_the_conductivity": 15.3, "part_of_the_mean_Hall_coefficient_1e-10_m3_C": -1.56}]}, "magnetoresistance": {"about": "The rise of the resistivity in a field, in % and to no finer than 0.001, for equal paths. It depends only on the field times the path. A mean is over fields and currents along x, y and z. These values have no lab check.", "transverse_mean": {"r²SCAN": {"100 T nm": 2.0, "1000 T nm": 50.0}, "PBEsol": {"100 T nm": 2.2, "1000 T nm": 53.0}, "LAK": {"100 T nm": 1.9, "1000 T nm": 49.0}, "HSE06": {"100 T nm": 2.0, "1000 T nm": 49.0}, "r²SCAN with spin–orbit coupling": {"100 T nm": 1.8, "1000 T nm": 50.0}}, "longitudinal_mean": {"r²SCAN": {"100 T nm": 0.95, "1000 T nm": 17.0}, "PBEsol": {"100 T nm": 0.96, "1000 T nm": 18.0}, "LAK": {"100 T nm": 0.91, "1000 T nm": 17.0}, "HSE06": {"100 T nm": 0.89, "1000 T nm": 17.0}, "r²SCAN with spin–orbit coupling": {"100 T nm": 0.77, "1000 T nm": 16.0}}, "in_r²SCAN_at_100_T_nm": {"field along x": {"current along x": 0.67, "current along y": 1.9, "current along z": 2.1}, "field along y": {"current along x": 1.5, "current along y": 0.88, "current along z": 2.3}, "field along z": {"current along x": 1.1, "current along y": 3.3, "current along z": 1.3}}}, "Fermi_surface": {"r²SCAN": {"rho_lambda_1e-16_ohm_m2": {"along a": 15.9, "along b": 18.1, "along c": 35.4, "mean": 20.5}, "mean_speed_1e5_m_s": 6.8, "ballistic_conductance_1e15_S_m2": {"(001)": 0.252, "(100)": 0.433, "(010)": 0.381, "(110)": 0.427, "(101)": 0.417, "(011)": 0.357, "(111)": 0.413}}, "PBEsol": {"rho_lambda_1e-16_ohm_m2": {"along a": 15.9, "along b": 17.7, "along c": 36.0, "mean": 20.4}, "mean_speed_1e5_m_s": 6.28, "ballistic_conductance_1e15_S_m2": {"(001)": 0.253, "(100)": 0.433, "(010)": 0.386, "(110)": 0.428, "(101)": 0.416, "(011)": 0.358, "(111)": 0.414}}, "LAK": {"rho_lambda_1e-16_ohm_m2": {"along a": 16.0, "along b": 18.1, "along c": 35.4, "mean": 20.5}, "mean_speed_1e5_m_s": 6.94, "ballistic_conductance_1e15_S_m2": {"(001)": 0.252, "(100)": 0.43, "(010)": 0.382, "(110)": 0.425, "(101)": 0.414, "(011)": 0.357, "(111)": 0.411}}, "HSE06": {"rho_lambda_1e-16_ohm_m2": {"along a": 15.9, "along b": 17.7, "along c": 36.6, "mean": 20.5}, "mean_speed_1e5_m_s": 7.71, "ballistic_conductance_1e15_S_m2": {"(001)": 0.247, "(100)": 0.432, "(010)": 0.388, "(110)": 0.427, "(101)": 0.415, "(011)": 0.358, "(111)": 0.412}}, "r²SCAN with spin–orbit coupling": {"rho_lambda_1e-16_ohm_m2": {"along a": 16.0, "along b": 18.6, "along c": 37.4, "mean": 21.0}, "mean_speed_1e5_m_s": 6.49, "ballistic_conductance_1e15_S_m2": {"(001)": 0.243, "(100)": 0.426, "(010)": 0.371, "(110)": 0.421, "(101)": 0.41, "(011)": 0.345, "(111)": 0.407}}}, "at_0_K": {"Hall_coefficient_1e-10_m3_C": {"r²SCAN": {"equal_mean_free_paths": {"field along a": 4.35, "field along b": 1.69, "field along c": -1.3, "mean": 1.58}, "equal_relaxation_times": {"field along a": 1.11, "field along b": 1.82, "field along c": 0.329, "mean": 1.09}}}, "largest_change_of_a_component_with_finer_meshes_and_sheets_in_r²SCAN": {"equal_mean_free_paths": {"1e-10_m3_C": 0.002, "percent_of_the_largest_component": 0.1}, "equal_relaxation_times": {"1e-10_m3_C": 0.007, "percent_of_the_largest_component": 0.4}}}, "copper_calculated_likewise": {"Hall_coefficient_at_295_K_1e-10_m3_C": {"with_the_phonons'_scattering": {"r²SCAN": -0.399, "PBEsol": -0.389, "RPBE": -0.477}, "equal_mean_free_paths": {"r²SCAN": -0.357, "PBEsol": -0.358, "LAK": -0.35, "HSE06": -0.375}, "equal_relaxation_times": {"r²SCAN": -0.452, "PBEsol": -0.453, "LAK": -0.444, "HSE06": -0.472}}, "transverse_magnetoresistance_at_100_T_nm_percent": {"r²SCAN": 0.027, "PBEsol": 0.027, "LAK": 0.027, "HSE06": 0.028}}, "structure_in_r²SCAN": {"conventional_cell": {"lengths_A": [4.1833, 9.9916, 12.2462], "angles_deg": [90.0, 90.0, 90.0]}, "primitive_vectors_A": [[-2.0916, 4.9958, 6.1231], [2.0916, -4.9958, 6.1231], [2.0916, 4.9958, -6.1231]], "fractional_sites": [["Y", 0.0, 0.0, 0.0], ["Y", 0.3233, 0.3233, 0.0], ["Y", 0.6767, 0.6767, 0.0], ["Pt", 0.7285, 0.5, 0.2285], ["Pt", 0.2715, 0.5, 0.7715], ["Ga", 0.5, 0.0, 0.5], ["Ga", 0.4085, 0.1291, 0.2793], ["Ga", 0.8498, 0.1291, 0.7207], ["Ga", 0.1502, 0.8709, 0.2793], ["Ga", 0.5915, 0.8709, 0.7207], ["Ga", 0.7061, 0.3313, 0.3749], ["Ga", 0.9564, 0.3313, 0.6251], ["Ga", 0.0436, 0.6687, 0.3749], ["Ga", 0.2939, 0.6687, 0.6251]]}, "notes_on_the_results": {"doubts": ["In HSE06 the program warned of a possible lower state, with a gap or unpaired spins, though true metals can get that warning too. None was searched for.", "For a field along at least one axis, the Hall coefficient's sign depends on the scattering.", "In r²SCAN its ρλ differs 2.2-fold between directions, so a polycrystal's Hall coefficient can lie far from this mean."]}, "run_times": ["relaxation of the crystal in our DFT code, with no result as it ran out of memory: 689 s on 32 vCPUs (Intel Xeon).", "relaxation of the crystal in our DFT code, with no result as it ran out of memory: 1,462 s on 60 vCPUs (Intel Xeon).", "r²SCAN relaxation of the crystal, with a search for lower electronic states, in our DFT code (14 atoms): 615 s on 32 vCPUs (Intel Xeon).", "r²SCAN Fermi sheets at 295 K, with their orbits in a magnetic field, in our DFT code (14 atoms): 336 s on 16 vCPUs (AMD EPYC).", "r²SCAN Fermi sheets at 0 K, with their orbits in a magnetic field, in our DFT code, 2 runs (14 atoms): 225 to 709 s each on 16 vCPUs (Intel Xeon).", "PBEsol Fermi sheets at 295 K, with their orbits in a magnetic field, in our DFT code (14 atoms): 594 s on 16 vCPUs (Intel Xeon).", "LAK Fermi sheets at 295 K, with their orbits in a magnetic field, in our DFT code (14 atoms): 558 s on 16 vCPUs (Intel Xeon).", "HSE06 Fermi sheets at 295 K, with their orbits in a magnetic field, in our DFT code (14 atoms): 1,325 s on 16 vCPUs (Intel Xeon).", "r²SCAN with spin–orbit coupling Fermi sheets at 295 K, with their orbits in a magnetic field, in our DFT code, in which at least one calculation stopped for want of memory, 2 runs: 317 to 484 s each on 16 vCPUs (AMD EPYC, AMD EPYC 9755).", "r²SCAN with spin–orbit coupling Fermi sheets at 295 K, with their orbits in a magnetic field, in our DFT code (14 atoms): 280 s on 32 vCPUs (AMD EPYC 9755).", "r²SCAN with spin–orbit coupling Fermi sheets at 295 K, for the sum over their triangles, in our DFT code, in which at least one calculation stopped for want of memory, 2 runs: 242 to 267 s each on 16 vCPUs (AMD EPYC).", "r²SCAN with spin–orbit coupling Fermi sheets at 295 K, for the sum over their triangles, in our DFT code, 2 runs (14 atoms): 432 to 1,568 s each on 32 vCPUs (AMD EPYC).", "r²SCAN with spin–orbit coupling Fermi sheets at 295 K, for the sum over their triangles, in our DFT code, in which at least one calculation stopped for want of memory: 241 s on 32 vCPUs (AMD EPYC)."]}